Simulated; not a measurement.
{"formula": "MgAl2O4", "space_group": "Fd-3m", "property": "the elastic constants, and the bulk, shear and Young's moduli, in a hybrid", "method": {"name": "small strains in a hybrid, starting from the crystal as relaxed in r²SCAN0", "program": "dft", "run_in": "r²SCAN0", "as_run": ["The DFT code strained the relaxed crystal in r²SCAN0. Its stresses are corrected for a coarse k-mesh by runs of r²SCAN."], "in_general": "The crystal is strained slightly along each independent direction, in the hybrid that relaxed it and its own magnetic order. Each cell's atoms are relaxed on a coarse k-mesh, and r²SCAN's change of stress on a fine one corrects for that, except in a magnetic or correlated insulator, or where a strain nearly closes r²SCAN's gap. The moduli are Hill's means at 0 K. The DFT code relaxes the crystal and each strained cell's atoms, and gives the stresses. Our own scripts combine them and fit the constants."}, "notes": ["The DFT code strained the relaxed crystal in r²SCAN0. Its stresses are corrected for a coarse k-mesh by runs of r²SCAN."], "structure": {"origin_choice": 2, "cell": {"a": 8.03}, "sites": [["Mg", "8a", 0.125, 0.125, 0.125], ["Al", "16d", 0.5, 0.5, 0.5], ["O", "32e", 0.2636, 0.2636, 0.2636]], "relaxed_in": "r²SCAN0", "starting_structure": "a measured one from the Crystallography Open Database"}, "values": {"bulk_modulus_in_GPa": 214, "shear_modulus_in_GPa": 113, "Young's_modulus_in_GPa": 287}, "notes_on_the_results": {"notes": ["Elastic constants in GPa (atoms relaxed under strains of about 1%): C₁₁ = 301, C₁₂ = 170, C₄₄ = 162.", "A polycrystal, by Hill's mean: bulk modulus 214 GPa, shear modulus 113 GPa, Young's modulus 287 GPa, Poisson's ratio 0.28.", "Held at the hybrid's lattice and not its own, and with its atoms relaxed, r²SCAN gives a bulk modulus of 217 GPa and a shear modulus of 108 GPa."]}, "run_times": {"this_calculation": ["r²SCAN relaxation in a fixed cell for the elastic constants, 3 runs (14 atoms, 5×5×5 k-mesh): from 6 s (3 steps) to 17 s (5 steps) on 4 vCPUs (AMD EPYC), summing to 40 s.", "r²SCAN0 relaxation in a fixed cell for the elastic constants, 2 runs (14 atoms, 3×3×3 k-mesh, 3 steps): 31 to 34 s each on 16 vCPUs (Intel Xeon).", "r²SCAN single point for the elastic constants, 4 runs (14 atoms): from 2 s (3×3×3 k-mesh) to 3 s (5×5×5 k-mesh) on 4 vCPUs (AMD EPYC), summing to 10 s.", "Together these used 21 vCPU-minutes."]}}